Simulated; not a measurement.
{"formula": "Nb3Al", "space_group": "Pm-3n", "property": "relaxed structure and ground state", "method": {"name": "HSEsol", "program": "dft", "in_general": "The crystal is relaxed with density functional theory in a plane-wave PAW code, using HSEsol, a hybrid of PBEsol with a quarter of exact exchange at short range, with spin. DFT starts from a learned potential's guess (PET-MAD or PET-OMat) where that lies near the starting structure, and from the starting structure too where the guess goes far. A few collinear magnetic orders are tried wherever a moment survives, and the relaxation keeps the starting symmetry unless such an order lowers it. All this is at 0 K, for perfectly ordered crystals, without zero-point energy, spin–orbit coupling, a Hubbard U or long-range dispersion forces. Here r²SCAN relaxes each crystal first and searches its magnetic orders. HSEsol then relaxes it again on a coarser k-mesh, and its energy is corrected to the usual mesh by the change that r²SCAN shows between the two. In HSE06, where we tested it, that leaves an error of about 2 meV per atom in an insulator, and up to 20 in a metal. Where both functionals give a crystal no moments and a gap of over 0.15 eV, and r²SCAN shows that the coarser mesh displaces its structure, that is corrected in the same way.", "caveats": ["HSEsol keeps HSE06's screening length, which HSE06's authors chose partly by its agreement with 13 solids' measured band gaps."]}, "notes": ["HSEsol began from r²SCAN's result, and ran on a coarser k-mesh. Its energy is corrected to the usual mesh by the change that r²SCAN shows between the two, which in a metal leaves it uncertain by 5 to 20 meV per atom."], "structure": {"cell": {"a": 5.128}, "sites": [["Nb", "6c", 0.25, 0, 0.5], ["Al", "2a", 0, 0, 0]], "relaxed_in": "HSEsol", "starting_structure": "a calculated one from the Materials Project", "before_relaxation": {"space_group": "Pm-3n", "cell": {"a": 5.207}, "sites": [["Nb", "6c", 0.25, 0, 0.5], ["Al", "2a", 0, 0, 0]]}}, "values": {"volume_Å3_per_atom": 16.86, "density_g_per_cm3": 7.53, "formation_energy_eV_per_atom": -0.236, "band_gap_eV": 0.0, "magnetic_order": "none"}, "notes_on_the_results": {"notes": ["Relaxed Nb₃Al: space group Pm-3n, 8 atoms in the primitive cell, 16.86 Å³ per atom, 7.53 g/cm³", "Neighbours: Nb has 10 Nb (2 at 2.56 and 8 at 3.14 Å) and 4 Al at 2.87 Å. Al has 12 Nb at 2.87 Å [icosahedron].", "Formation energy: −0.236 eV per atom, from bcc Nb (space group Im-3m) and fcc Al (space group Fm-3m).", "Magnetism: no moments. No lower state with moments came from a search in r²SCAN, or from a start with high spins in HSEsol.", "r²SCAN had relaxed the crystal to 17.42 Å³ per atom.", "Band gap (HSEsol): none, so it is a metal."]}, "run_times": {"this_calculation": ["r²SCAN single point, 13 runs: from 5 s to 24 s (both of those: 8 atoms, 256 k-points, spin-polarised, light settings) on 4 vCPUs, summing to 2.2 min.", "r²SCAN relaxation, 2 runs (8 atoms, 7×7×7 k-mesh, spin-polarised, 4 steps): 13 to 19 s each on 4 vCPUs (Intel Xeon).", "HSEsol single point, 3 runs (8 atoms, 5×5×5 k-mesh): from 30 s to 80 s (spin-polarised) on 16 vCPUs (Intel Xeon), summing to 2.7 min.", "HSEsol relaxation (8 atoms, 5×5×5 k-mesh, 5 steps): 77 s on 16 vCPUs (Intel Xeon).", "Together these used 75 vCPU-minutes."]}}